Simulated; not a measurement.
{"formula": "Zr4Ru2In5", "space_group": "P2/m", "property": "Bader charges", "method": {"name": "r²SCAN, with Bader's analysis of the density", "program": "our DFT code", "known_error": "In our tests on over 100 crystals, our DFT code's and VASP's mean charges of an element differed by 0.01 e in the median, and by about 0.3 e at most, in perchlorates, where our DFT code's match a calculation with all the electrons."}, "notes": ["Sites are numbered by element in the order of the structure's list, and are given only where an element's atoms differ by 0.05 e or more.", "A Bader charge is not an oxidation state: in a salt it's usually smaller, and in an alloy it also counts how the atoms share the space.", "Our own script averages the atoms' charges, and gives any maximum of the density on a bond between two like atoms of a non-metal or metalloid to those atoms.", "Electrons between the atoms, as in an electride, count as an atom's unless the density has a maximum there."], "structure": {"cell": {"a": 7.627, "b": 3.271, "c": 9.381, "beta": 94.06}, "sites": [["Zr", "2m", 0.2913, 0, 0.5605], ["Zr", "2m", 0.316, 0, 0.1469], ["Ru", "2n", 0.4177, 0.5, 0.3576], ["In", "1b", 0, 0.5, 0], ["In", "2n", 0.0382, 0.5, 0.3297], ["In", "2n", 0.3387, 0.5, 0.8579]], "relaxed_in": "r²SCAN", "starting_structure": "a calculated one, made by putting other elements into a structure from the Materials Project or the Crystallography Open Database and relaxing it with the learned potential PET-OMat"}, "values": {"mean_charges_e": {"Zr": 1.37, "Ru": -1.57, "In": -0.47}, "charges_of_unlike_sites_e": {"Zr1": 1.43, "Zr2": 1.31}, "mean_basin_volumes_Å3": {"Zr": 15.7, "Ru": 21.5, "In": 25.5}}, "ground_state": {"method": "r²SCAN", "program": "our DFT code", "energy_above_hull_meV_per_atom": 23, "magnetic_order": "none"}, "run_times": {"this_property": ["Our DFT code, r²SCAN single point with Bader charges (11 atoms, 400 k-points): 20 s on 16 vCPUs (AMD EPYC)."]}}